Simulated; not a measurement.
{"formula": "Sc3CoZn", "space_group": "Fmmm", "property": "altermagnetism and spin splitting", "method": {"name": "r²SCAN", "program": "dft", "known_error": "Its classing of a given order agreed with a second analysis for all 137 antiferromagnets in our tests, so it is as sure as the calculated order and structure."}, "notes": ["The remaining notes are on the crystal's structure and ground state.", "r²SCAN puts the magnetic metals Cr, Fe and Co too low in energy beside many of their compounds, so one that has been made can seem unstable, most of all where that element is among its competing phases."], "caution": "The crystal's structure or ground state is in some doubt; see the notes after the results.", "values": {"is_altermagnet": false, "largest_spin_moment_within_a_sphere_μB": 0.55}, "structure": {"cell": {"a": 5.789, "b": 8.571, "c": 14.935}, "sites": [["Sc", "8i", 0, 0, 0.1989], ["Sc", "16m", 0, 0.1897, 0.394], ["Co", "8f", 0.25, 0.25, 0.25], ["Zn", "8g", 0.2018, 0, 0]], "relaxed_in": "r²SCAN", "starting_structure": "a calculated one from the Alexandria database"}, "ground_state": {"method": "r²SCAN", "program": "dft", "energy_above_hull_meV_per_atom": 66, "magnetic_order": "antiferromagnetic"}, "notes_on_the_results": {"notes": ["In the calculated order, spins are opposed in all of the Co–Co pairs at 2.89 Å. The real crystal's pattern can be another.", "It isn't an altermagnet, since a translation takes one spin's atoms to the other's, which makes the two spins' bands the same at every k-point. None of the orders that were searched is one.", "The remaining notes are on the crystal's structure and ground state.", "DFT often gives a metal weak moments that the real one lacks, so this one's may not be real."]}}